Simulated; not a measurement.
{"series": "Capture at the levels of N_O–H_i in monoclinic HfO₂", "what_changes": "the charge", "about": "These values are gathered from the members' own records, and the series may have further members that aren't given here. A pair of members is compared in the methods that have both. The methods disagree on it if two put it in opposite orders, each by more than any stated margin, and it's otherwise too close to tell if one is within that margin. Signs are counted likewise. A percentage is null where the mean size is within the margin. Agreement between methods doesn't show that they're right.", "quantities": [{"quantity": "the level above the valence band, in eV", "methods_and_checks": ["DFT, in supercells of 120 to 224 sites, with the screened hybrid HSE06, r²SCAN with 1/ε∞ of exact exchange (DD-r²SCAN), the middle-range hybrid HISS and plain r²SCAN. Each has its own band edges and its own curves, along the line between the two charges' minima. A small v is a vacancy. HSE06's levels passed their lab check, missing 55 measured ones, mostly in Si, Ge and GaN, by 0.13 eV on average (10% of the gap), while HISS's and r²SCAN's failed it. HSE06's differences within a host missed by 0.14 eV, nearly their own mean size, its only three in oxides were about 0.4 eV too shallow, and no gate oxide or silicon nitride was checked."], "members": [{"member": "(+2/+1)", "note": "It lies on site 2 of O's 2 kinds (3 Hf at a mean 2.08 Å in the crystal). +1 is never the stable charge. Its own record has further notes.", "HSE06": 2.02, "DD-r²SCAN": 2.23, "HISS": 2.53, "r²SCAN": 0.98}, {"member": "(+1/0)", "note": "It lies on site 2 of O's 2 kinds (3 Hf at a mean 2.08 Å in the crystal). +1 is never the stable charge.", "HSE06": 1.17, "DD-r²SCAN": 1.67, "HISS": 1.72, "r²SCAN": 0.54}], "agreement": {"margin": 0.03, "all methods": {"on_each_member's_sign": {"disagree": 0}, "on_each_pair's_order": {"disagree": 0}}, "DD-r²SCAN against HSE06": {"on_each_member's_sign": {"disagree": 0}, "on_each_pair's_order": {"disagree": 0}, "mean_difference": 0.355, "mean_absolute_difference_as_percent_of_the_mean_size": 22.3, "mean_absolute_difference_in_changes_between_members_as_percent_of_their_mean_size": 34.1}, "HISS against HSE06": {"on_each_member's_sign": {"disagree": 0}, "on_each_pair's_order": {"disagree": 0}, "mean_difference": 0.53, "mean_absolute_difference_as_percent_of_the_mean_size": 33.2, "mean_absolute_difference_in_changes_between_members_as_percent_of_their_mean_size": 4.7}, "r²SCAN against HSE06": {"on_each_member's_sign": {"disagree": 0}, "on_each_pair's_order": {"disagree": 0}, "mean_difference": -0.835, "mean_absolute_difference_as_percent_of_the_mean_size": 52.4, "mean_absolute_difference_in_changes_between_members_as_percent_of_their_mean_size": 48.2}}}, {"quantity": "the mean of the two charges' relaxation energies, in eV", "methods_and_checks": ["DFT, in supercells of 120 to 224 sites, with the screened hybrid HSE06, r²SCAN with 1/ε∞ of exact exchange (DD-r²SCAN), the middle-range hybrid HISS and plain r²SCAN. Each has its own band edges and its own curves, along the line between the two charges' minima. A small v is a vacancy. These missed their lab check: 20 in HSE06, mostly in GaN, were too large by 0.17 eV on average (53% of their mean), as an offset and not a factor, though changes within a host were good to 28%."], "members": [{"member": "(+2/+1)", "note": "It lies on site 2 of O's 2 kinds (3 Hf at a mean 2.08 Å in the crystal). +1 is never the stable charge. Its own record has further notes. r²SCAN's rests on an extended curve. In r²SCAN the relaxation energy of N_O–H_i(+2) is from a calculated point that the curves leave out, where the carrier has partly spread.", "HSE06": 3.25, "DD-r²SCAN": 3.46, "HISS": 3.75}, {"member": "(+1/0)", "note": "It lies on site 2 of O's 2 kinds (3 Hf at a mean 2.08 Å in the crystal). +1 is never the stable charge. r²SCAN's rests on an extended curve.", "HSE06": 1.26, "DD-r²SCAN": 1.34, "HISS": 1.42, "r²SCAN": 1.07}]}, {"quantity": "the classical barrier to capturing an electron, in eV, where the level is in the gap and the curves give one under 2.5", "methods_and_checks": ["DFT, in supercells of 120 to 224 sites, with the screened hybrid HSE06, r²SCAN with 1/ε∞ of exact exchange (DD-r²SCAN), the middle-range hybrid HISS and plain r²SCAN. Each has its own band edges and its own curves, along the line between the two charges' minima. A small v is a vacancy. These missed their lab check: half of 16 in HSE06 were 0.12 to 2.3 eV where the measured activation energy is under 0.09, so a high one doesn't show that the real capture is slow."], "members": [{"member": "(+2/+1)", "note": "It lies on site 2 of O's 2 kinds (3 Hf at a mean 2.08 Å in the crystal). +1 is never the stable charge. Its own record has further notes. HSE06's, HISS's and r²SCAN's rest on an extended curve.", "HSE06": 0.01, "HISS": 0.01, "r²SCAN": 0.0}, {"member": "(+1/0)", "note": "It lies on site 2 of O's 2 kinds (3 Hf at a mean 2.08 Å in the crystal). +1 is never the stable charge."}]}, {"quantity": "the classical barrier to capturing a hole, in eV, where the level is in the gap and the curves give one under 2.5", "methods_and_checks": ["DFT, in supercells of 120 to 224 sites, with the screened hybrid HSE06, r²SCAN with 1/ε∞ of exact exchange (DD-r²SCAN), the middle-range hybrid HISS and plain r²SCAN. Each has its own band edges and its own curves, along the line between the two charges' minima. A small v is a vacancy. These missed their lab check: half of 16 in HSE06 were 0.12 to 2.3 eV where the measured activation energy is under 0.09, so a high one doesn't show that the real capture is slow."], "members": [{"member": "(+2/+1)", "note": "It lies on site 2 of O's 2 kinds (3 Hf at a mean 2.08 Å in the crystal). +1 is never the stable charge. Its own record has further notes."}, {"member": "(+1/0)", "note": "It lies on site 2 of O's 2 kinds (3 Hf at a mean 2.08 Å in the crystal). +1 is never the stable charge. DD-r²SCAN's and r²SCAN's rest on an extended curve.", "HSE06": 0.0, "DD-r²SCAN": 0.05, "HISS": 0.04, "r²SCAN": 0.05}]}]}